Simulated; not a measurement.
{"material": "amorphous Al₅₈Si₂₅Ti₁₁La₆ oxide", "nominal_atomic_percent": {"Al": 21.64, "La": 2.24, "O": 62.69, "Si": 9.33, "Ti": 4.1}, "how_its_cells_were_made": "The learned potential PET-MAD-S 1.6 cooled 6 melts of about 100 atoms (starting temperature 3800 to 4200 K) at 84 to 93 K/ps, with its pressure corrected to DFT's, to 45% of their starting temperature, and then to 300 K in a few ps. VASP, in r²SCAN+rVV10 without spin, then relaxed each glass's atoms and volume at 0 K. Springs kept the hot anions from pairing. So fast a quench leaves more disorder than a real glass has, and the composition may really crystallise or unmix.", "cell": "Number 3 of 6. One cell's values scatter about the glass's.", "atoms_in_the_cell": {"Al": 21, "La": 3, "O": 62, "Si": 9, "Ti": 4}, "structure": {"method": "A learned potential's quench, last relaxed in r²SCAN+rVV10 by our DFT code.", "cubic_cell_side_angstrom": 10.516, "positions_angstrom": {"Al": [[5.31, 7.06, 5.9], [7.43, 5.72, 3.73], [2.48, 1.05, 0.82], [9.35, 7.86, 9.06], [6.52, 3.19, 2.48], [1.57, 4.23, 0.95], [3.07, 6.7, 2.25], [0.59, 2.09, 2.84], [0.27, 6.84, 0.77], [2.1, 3.61, 6.4], [8.54, 0.48, 2.54], [4.81, 5.31, 0.72], [9.42, 3.24, 9.92], [10.24, 4.62, 5.19], [4.53, 8.76, 8.62], [7.98, 5.28, 0.15], [7.47, 0.7, 7.19], [5.45, 10.18, 5.93], [6.31, 6.49, 8.69], [3.0, 0.39, 6.89], [6.2, 2.52, 10.07]], "La": [[5.79, 3.64, 6.05], [1.31, 9.35, 3.2], [8.55, 8.1, 5.76]], "O": [[4.97, 2.91, 8.81], [10.17, 3.55, 0.97], [3.28, 1.09, 9.82], [6.7, 5.01, 7.73], [9.39, 5.58, 6.45], [7.02, 9.6, 6.61], [5.23, 1.99, 3.16], [2.16, 7.47, 6.39], [1.48, 5.03, 5.32], [6.82, 6.38, 5.32], [2.98, 8.63, 9.34], [3.59, 0.63, 2.13], [9.11, 0.99, 6.68], [10.26, 8.06, 7.5], [2.53, 4.8, 7.63], [5.2, 7.39, 7.64], [7.02, 1.12, 8.88], [3.42, 3.15, 5.2], [5.85, 8.86, 9.77], [7.74, 1.97, 2.54], [8.47, 9.38, 9.08], [10.3, 3.48, 3.57], [8.4, 3.42, 7.11], [4.05, 5.94, 5.44], [8.04, 6.88, 8.18], [8.98, 6.86, 0.24], [3.62, 8.62, 2.76], [1.59, 10.0, 7.04], [1.81, 2.5, 1.6], [1.71, 1.37, 4.01], [6.39, 5.93, 10.35], [4.86, 6.61, 2.05], [3.98, 5.77, 9.67], [10.24, 2.3, 8.73], [2.56, 3.54, 9.8], [8.5, 9.5, 3.56], [10.25, 0.67, 2.46], [3.07, 5.03, 1.56], [8.13, 9.93, 1.1], [0.33, 3.11, 6.25], [1.26, 5.53, 10.07], [3.81, 0.39, 5.24], [5.24, 8.58, 4.97], [0.26, 8.73, 5.14], [5.84, 1.06, 0.6], [4.43, 10.06, 7.45], [7.73, 3.32, 10.3], [5.92, 9.93, 2.61], [2.78, 2.1, 7.47], [0.39, 8.14, 9.95], [6.5, 4.24, 3.88], [1.58, 10.09, 0.7], [8.14, 4.84, 1.92], [9.13, 4.87, 9.16], [9.23, 5.51, 3.92], [10.22, 7.97, 2.17], [5.56, 3.68, 1.03], [2.2, 6.9, 3.78], [0.47, 5.49, 1.96], [2.0, 7.57, 1.11], [7.2, 7.28, 2.86], [6.17, 1.37, 6.13]], "Si": [[2.48, 6.34, 5.25], [3.44, 2.42, 8.97], [8.4, 5.12, 7.67], [9.7, 4.58, 2.45], [5.21, 0.75, 2.05], [0.97, 8.59, 6.6], [2.59, 5.12, 9.19], [1.84, 8.71, 10.42], [9.7, 2.38, 7.21]], "Ti": [[8.49, 8.37, 2.1], [3.46, 1.74, 4.06], [5.28, 8.26, 3.05], [7.16, 10.1, 9.97]]}}, "density": {"method": "The volume that VASP's r²SCAN+rVV10 gave after the learned potential's quench.", "known_error": "It was 4% from the measured density (root mean square) in 45 oxide glasses and dense films.", "g_per_cm3": 3.45}, "thermal_conductivity": {"method": "Calculated by the harmonic theory of Allen and Feldman, in r²SCAN+rVV10 without spin, by our plane-wave PAW DFT code. That relaxed the cell's atoms again at its volume, to 0.003 eV/Å, and found its force constants by perturbation theory, at 500 eV and Γ. They were interpolated to 4×4×4 wavevectors, with the long-ranged forces of the Born charges. A mode's diffusivity sums its couplings to the others by the heat flux, and we gave that sum's delta function a Gaussian's standard deviation of 1.5 meV, which is four spacings of the lower half of the modes. The modes have Bose–Einstein statistics, and the structure is frozen at every temperature. Anharmonicity, the long free paths of sound waves, any electrons' heat and a film's interfaces are left out.", "known_error": "It usually reads low, and it failed its check on films. For about 55 bulk oxide glasses at room temperature, it gave a median 0.8 of the measured value, and 0.65 to 1.1 for eight in ten. About a quarter of those were measured as diffusivities, which we multiplied by our own heat capacities. For 19 oxide and nitride films the median was 0.8 too, but that range was 0.5 to 1.6, and it predicted the changes between one laboratory's films no better than assuming none. In–Zn and In–Ga–Zn oxides read 0.45 to 0.75, and no oxide of Hf or Zr could be checked. Other temperatures are nearly unchecked, and the cold values can be much lower still, as Si₃N₄'s was at 100 K.", "at_300_k_w_per_m_k": 1.07, "along_x_y_and_z_at_300_k_w_per_m_k": [1.13, 1.1, 0.963], "by_temperature_w_per_m_k": {"100 K": 0.451, "150 K": 0.678, "200 K": 0.848, "250 K": 0.973, "300 K": 1.07, "400 K": 1.19, "500 K": 1.26, "600 K": 1.3}}, "dielectric_response": {"method": "Perturbation theory in r²SCAN+rVV10 by our DFT code, on a shifted 2×2×2 mesh, with the ions' part from the harmonic modes at Γ. One soft mode can dominate that part in a cell.", "known_error": "These weren't themselves checked against measurements. In 356 oxide cells both constants were a median 2% above those of a method in VASP, whose static constant erred by about 25% against measured oxides. That one was 1.6 to 1.8 times too high for five of nine films with much La or Zr, and only 0.4 to 0.6 of the four highest measured constants, those of Nb₂O₅, SrTa₂O₆, LaLuO₃ and a bismuth borate.", "electronic_dielectric_constant": 3.03, "static_dielectric_constant": 9.88, "mean_born_charges_e": {"Al": 2.88, "La": 4.11, "O": -1.9, "Si": 3.25, "Ti": 3.89}}, "run_times": ["r²SCAN+rVV10 relaxation, perturbation theory with a field and Allen–Feldman sums in our DFT code (99 atoms): 380 s on 16 vCPUs (AMD EPYC)."]}